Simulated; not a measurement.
{"subject": "A step of wet etching: the Al–O bond of Al(OH)₂(H₂O)–OSi(OH)₃, attacked in water by water, with 3 further water molecules", "context": "The cluster is a free molecule that stands for one site of a silicate of Al, with no lattice to hold it. A metal starts with at most four neighbours here, fewer than it has in many solids, and so may react far more easily than its film. Its levels include its uptake of water, which is taken to be fast, so they aren't like for like with a nonmetal's. It can take up only the case's own few waters, which it shares with any second metal, so it may still have too few. The etchant is met in rinses and every aqueous bath. Clusters and etchants are crossed systematically, so this needn't be a workable etch, and one step's rate isn't a film's etch rate.", "cluster_smiles": "O[Si](O)(O)[O:2][Al:1]([OH])([OH])<-[OH2]", "etchant_smiles": "[OH2:3]", "numbered_atoms": "1 is the centre, 2 leaves it, and 3 or an atom like it attacks. Protons on N, O, S and halogens are free to move, so the names are of the starting forms.", "total_charge": 0, "method": {"search": "A learned potential (OrbMol-v2), with a correction for the solvent that we fitted to DFT, searched at random for the complexes, intermediates and saddles, with protons passing directly or by way of the other molecules. It kept only paths on which the named etchant breaks the named bond, though a water may bind the centre too, and which leave the cluster's other bonds whole. So an attack by another of the molecules, on another bond or on a capping group may be faster. It also left out structures with a further bridge to a metal, which can be much lower. Most of that search ran on a quicker network that we taught to copy the potential, which then refined the lowest. A second search tried more of the waters on each metal, and other ways of sharing them and their protons, at the minima and saddles of the likelier paths, and a third did so again at those that then seemed to decide the barrier. DFT converged those that seemed clearly lower, and ωB97M-V chose among them. B3LYP-D4 binds each of a metal's ligands about 10 kJ/mol more weakly than ωB97M-V. That, and its liking for H₃O⁺, were then allowed for in choosing those forms, the paths and the side wells. All structures are closed shells, so no path by way of radicals, or of the solid's own electrons and holes, was searched.", "structures_and_vibrations": "B3LYP-D4 in PySCF, in a C-PCM continuum of water with SMD's radii (but at least 2 Å for metals), then converged the lowest candidates, followed each saddle downhill to both its ends by relaxations in short steps, and gave the vibrations, by differences of its forces. Its basis is def2-SVP on H to F, and def2-TZVP on heavier atoms without the main groups' f functions, with diffuse functions on N, chalcogens and halogens. Every structure, vibration and energy here is from DFT or beyond. ", "energies": "Final energies are single points by PySCF, in the def2-TZVPD basis with density fitting, in SMD's continuum of water at 25 °C, with SMD18's radii for Br and I and at least 2 Å for each metal. Elements past Kr have def2's scalar-relativistic core potentials, and there is no other relativity, no spin–orbit coupling and no counterpoise correction. The second continuum is C-PCM, with 1.2 times the van der Waals radii (1.32 Å for H, and at least 2.4 Å for metals) and no surface tensions. The values in a vacuum are on the same structures. There most ions with two or more negative charges don't bind their last electrons, which only the basis holds in. CCSD(T) is a composite estimate of its basis limit in a vacuum, with ωB97M-V's solvation energy added: Hartree–Fock in quadruple zeta, MP2's correlation extrapolated from triple and quadruple zeta (both by PySCF), and Psi4's DLPNO-CCSD(T) less its local MP2 in triple zeta, with its normal cut-offs, but for a tight one on pairs and looser ones on triples. The bases are jun-cc-pV(n+d)Z for H, B to F and Al to Cl, cc-pwCVnZ for the d block, and aug-cc-pwCVnZ less its highest diffuse shell for the heavier p block, with core potentials from Cu on. The d block's outer cores and the heavier p block's d shells are correlated, and other cores are frozen. On 14 small reactions of ours, the local approximation was 0.014 eV (0.6% of their mean size) from canonical CCSD(T) on average, and at most 0.04 eV (3%), and bound every complex a little too weakly.", "charges_and_bond_orders": "Charges, Wiberg's bond orders (both in intrinsic atomic orbitals) and frontier levels are ωB97M-V's in SMD. Atoms are numbered by their lines in that point's own structure, and angles are in degrees.", "free_energies": "A free energy adds to each method's energy the zero-point and thermal terms of a rigid rotor and harmonic oscillator, with Grimme's free-rotor entropy for soft modes, at 1 mol/L. Each state is the lowest arrangement that was found for it, with no symmetry number or entropy of conformers, so values are for one bond. Changes of conformer and of hydrogen bonds, the moves of protons away from an intermediate's centre or within the reactants' and products' complexes, and a metal's uptake of water are all taken to be fast.", "barriers_and_rates": "The barrier is the largest rise in free energy along the path, from the separate reactants, their complex, or any intermediate that is reached before that rise's top. B3LYP-D4, with estimated thermal terms, judges which minima off the path are so reached. But where such a minimum seemed deep enough to raise the barrier, and its way in lay within about 30 kJ/mol of that top, ωB97M-V at 25 °C settles it for all methods. Every method's barrier is along the path that is lowest by ωB97M-V, which needn't be its own lowest. Rates are Eyring's, with no tunnelling or recrossing. The continuum is that of pure water at 25 °C at every temperature, which is a rough stand-in for a hot or concentrated bath, and its own entropy is counted in the energy. Bringing molecules together costs a gas's entropy here, so a barrier from the separate reactants probably grows too fast with temperature, by roughly 15 kJ/mol in 100 K, and these rates give no reliable activation energy."}, "known_errors": "These calculations missed their check against measurements, in every method. On 31 measured rates of molecules in water, ωB97M-V's barriers are 13 kJ/mol (17%) off on average, which is over a hundredfold in rate. It orders 49 of 53 clearly different pairs of molecules' rates rightly, but its differences are about as far off as the measured ones are large. Against 19 etch rates of Si, Ge and their compounds, each taken as one site's barrier, it's 27 kJ/mol (30%) off, and orders only 16 of 21 clear pairs rightly, so it doesn't predict selectivities. Its 22 activation energies are 30 kJ/mol (51%) too low on average. No molecule tested an oxidation, fluoride's attack on Si, or any bond of Si or Ge but Si–O, and nothing tested HfO₂, ZrO₂, a low-k film or any III–V compound but AlN. For metals, ωB97M-V's barriers are 15 kJ/mol (29%) too low on average for eight exchanges on dissolved Al and Ga. Against nine etch rates of metals' oxides they are 44 (54%) too low, and order only 8 of 14 clear pairs rightly. In our own tests, three new searches in place of the one, with an earlier and less thorough way of following them up, moved 102 barriers by 4 kJ/mol (6%) on average, 13 of them by over 10, and by at most 26. Converging and vibrating the structures again in a triple-zeta basis on every atom moved 21 smaller cases' barriers by 1.2 kJ/mol (1.4%) on average, and by at most 4. The forces leave out the grid's response. Adding it, on a finer grid, moved 34 structures' free energies by 0.3 kJ/mol on average (0.4% of a typical barrier), and by at most 3.", "separate_reactants": {"about": "The zero of every level is the cluster alone at 1 mol/L, and the etchant together with its waters at 13.8 mol/L, which is pure water's 55.3 shared among such clusters, each in the continuum. Its metal has taken up no more water there, so the other levels include any that it then binds.", "cluster": {"centre": "Al2", "centre's_charge": 1.58, "centre's_neighbours": [{"atoms": "Al2–O5", "group": "O(Si), which leaves", "length_ang": 1.746, "bond_order": 0.56, "charge": -1.08, "hydrogen_bonds_accepted": 0}, {"atoms": "Al2–O1", "group": "OH", "length_ang": 1.735, "bond_order": 0.66, "charge": -0.99, "hydrogen_bonds_accepted": 0, "angle_from_the_leaving_atom": 117}, {"atoms": "Al2–O3", "group": "OH", "length_ang": 1.735, "bond_order": 0.66, "charge": -0.99, "hydrogen_bonds_accepted": 0, "angle_from_the_leaving_atom": 111}, {"atoms": "Al2–O4", "group": "OH₂", "length_ang": 1.889, "bond_order": 0.37, "charge": -0.72, "hydrogen_bonds_accepted": 0, "angle_from_the_leaving_atom": 98}], "highest_filled_eV": -10.998, "lowest_empty_eV": 0.437}, "etchant_with_its_waters": {"molecules": "4 H₂O", "highest_filled_eV": -11.552}}, "mechanism": "hydrolysis, in which the metal's uptake of water isn't counted as a step of its own", "lowest_path_found": [{"point": "the reactants' complex", "molecules": "AlSiH₇O₇ + 4 H₂O", "free_energy_at_25_C_kJ_per_mol": {"ωB97M-V": -13.9, "PBE0-D3(BJ)": -22.7, "r²SCAN-D4": -25.2, "LC-ωPBE-D3(BJ)": -13.8, "CCSD(T)": -8.7, "ωB97M-V in C-PCM": -16.8}, "energy_without_thermal_terms_by_ωB97M-V_kJ_per_mol": -80.5, "centre": "Al6", "centre's_charge": 1.56, "centre's_neighbours": [{"atoms": "Al6–O5", "group": "O(Si), which leaves", "length_ang": 1.735, "bond_order": 0.59, "charge": -1.07, "hydrogen_bonds_accepted": 0}, {"atoms": "Al6–O7", "group": "OH", "length_ang": 1.748, "bond_order": 0.62, "charge": -0.94, "hydrogen_bonds_accepted": 1, "angle_from_the_leaving_atom": 108}, {"atoms": "Al6–O8", "group": "OH", "length_ang": 1.75, "bond_order": 0.61, "charge": -0.94, "hydrogen_bonds_accepted": 1, "angle_from_the_leaving_atom": 109}, {"atoms": "Al6–O9", "group": "OH₂", "length_ang": 1.852, "bond_order": 0.41, "charge": -0.76, "hydrogen_bonds_accepted": 0, "angle_from_the_leaving_atom": 107}]}, {"point": "saddle 1", "what": "Between the two ends of its descents, Al6–O5 breaks.", "unstable_mode_per_cm": "64i", "that_mode_mostly_changes": ["O5–Al6"], "free_energy_at_25_C_kJ_per_mol": {"ωB97M-V": 26.7, "PBE0-D3(BJ)": 21.4, "r²SCAN-D4": 15.4, "LC-ωPBE-D3(BJ)": 28.4, "CCSD(T)": 35.2, "ωB97M-V in C-PCM": 24.0}, "energy_without_thermal_terms_by_ωB97M-V_kJ_per_mol": -36.1, "centre": "Al6", "centre's_charge": 1.53, "centre's_neighbours": [{"atoms": "Al6–O5", "group": "OH(Si), which leaves", "length_ang": 2.741, "bond_order": 0.11, "charge": -0.87, "hydrogen_bonds_accepted": 0}, {"atoms": "Al6–O7", "group": "OH", "length_ang": 1.757, "bond_order": 0.59, "charge": -0.93, "hydrogen_bonds_accepted": 1, "angle_from_the_leaving_atom": 78}, {"atoms": "Al6–O8", "group": "OH", "length_ang": 1.739, "bond_order": 0.67, "charge": -0.98, "hydrogen_bonds_accepted": 0, "angle_from_the_leaving_atom": 81}, {"atoms": "Al6–O9", "group": "OH", "length_ang": 1.774, "bond_order": 0.55, "charge": -0.9, "hydrogen_bonds_accepted": 2, "angle_from_the_leaving_atom": 81}, {"atoms": "Al6–O11", "group": "OH₂", "length_ang": 1.882, "bond_order": 0.39, "charge": -0.73, "hydrogen_bonds_accepted": 0, "angle_from_the_leaving_atom": 176}]}, {"point": "the products' complex", "molecules": "SiH₄O₄ + AlH₅O₄ + 3 H₂O", "free_energy_at_25_C_kJ_per_mol": {"ωB97M-V": 10.3, "r²SCAN-D4": -2.3, "CCSD(T)": 16.5}, "energy_without_thermal_terms_by_ωB97M-V_kJ_per_mol": -51.7, "centre": "Al6", "centre's_charge": 1.58, "centre's_neighbours": [{"atoms": "Al6–O5", "group": "OH(Si), which leaves", "length_ang": 3.594, "bond_order": 0, "charge": -0.92, "hydrogen_bonds_accepted": 1}, {"atoms": "Al6–O7", "group": "OH", "length_ang": 1.733, "bond_order": 0.68, "charge": -0.98, "hydrogen_bonds_accepted": 0}, {"atoms": "Al6–O8", "group": "OH", "length_ang": 1.769, "bond_order": 0.56, "charge": -0.91, "hydrogen_bonds_accepted": 2}, {"atoms": "Al6–O9", "group": "OH₂", "length_ang": 1.859, "bond_order": 0.41, "charge": -0.75, "hydrogen_bonds_accepted": 0}, {"atoms": "Al6–O10", "group": "OH", "length_ang": 1.752, "bond_order": 0.59, "charge": -0.93, "hydrogen_bonds_accepted": 1}]}], "barrier": {"at_25_C_kJ_per_mol": {"ωB97M-V": 40.7, "PBE0-D3(BJ)": 44.1, "r²SCAN-D4": 40.5, "LC-ωPBE-D3(BJ)": 42.1, "CCSD(T)": 43.8, "ωB97M-V in C-PCM": 40.8}, "range_over_the_methods_kJ_per_mol": 3.6, "that_range_as_percent_of_ωB97M-V's_barrier": 9, "by_ωB97M-V_it_runs": "from the reactants' complex to saddle 1", "its_parts_by_ωB97M-V_kJ_per_mol": {"energy_in_a_vacuum": 49.2, "the_continuum": -4.8, "zero_point_energy": -4.4, "thermal_enthalpy": -1.2, "minus_T_times_entropy": 1.9}, "the_same_rise_by_the_structures'_B3LYP-D4_kJ_per_mol": 51.5}, "rates": [{"celsius": 25, "barrier_by_ωB97M-V_kJ_per_mol": 40.7, "log10_of_the_rate_per_second_in_pure_water": {"ωB97M-V": 5.7, "PBE0-D3(BJ)": 5.1, "r²SCAN-D4": 5.7, "LC-ωPBE-D3(BJ)": 5.4, "CCSD(T)": 5.1, "ωB97M-V in C-PCM": 5.6}}, {"celsius": 80, "barrier_by_ωB97M-V_kJ_per_mol": 41.0, "log10_of_the_rate_per_second_in_pure_water": {"ωB97M-V": 6.8, "PBE0-D3(BJ)": 6.3, "r²SCAN-D4": 6.8, "LC-ωPBE-D3(BJ)": 6.6, "CCSD(T)": 6.0, "ωB97M-V in C-PCM": 6.8}}, {"celsius": 160, "barrier_by_ωB97M-V_kJ_per_mol": 53.9, "log10_of_the_rate_per_second_in_pure_water": {"ωB97M-V": 6.5, "PBE0-D3(BJ)": 7.1, "r²SCAN-D4": 7.8, "LC-ωPBE-D3(BJ)": 6.3, "CCSD(T)": 5.4, "ωB97M-V in C-PCM": 6.8}}], "net_reaction": {"about": "That bond's reaction with the neutral reagent, between separate molecules in the continuum with no explicit water, each at 1 mol/L but for water, which is pure. Against eight measured equilibria, ωB97M-V's net reactions are 28 kJ/mol (109%) too favourable for the four in which HF replaces a borate's OH, and 6 (47%) off on average for the rest.", "smiles": "O + [OH][Al]([OH])(<-[OH2])[O][Si](O)(O)O >> O[Si](O)(O)O + [OH][Al]([OH])([OH])<-[OH2]", "free_energy_at_25_C_kJ_per_mol": {"ωB97M-V": 16.0, "PBE0-D3(BJ)": 18.4, "r²SCAN-D4": 17.6, "LC-ωPBE-D3(BJ)": 17.9, "CCSD(T)": 17.4, "ωB97M-V in C-PCM": 22.9}, "energy_without_thermal_terms_by_ωB97M-V_kJ_per_mol": 41.8}, "starts_in_the_search": 12842, "series": ["M(OH)₂(H₂O)–OSi(OH)₃, in which what changes is the element M", "Al(OH)₂(H₂O)–OSi(OH)₃ with each etchant"], "structures_ang": {"the separate cluster": ["O 0.134 1.216 2.750", "Al 0.740 0.417 1.334", "O 2.472 0.324 1.316", "O 0.028 -1.332 1.302", "O 0.112 0.955 -0.204", "Si -0.574 0.390 -1.535", "O 0.335 0.539 -2.889", "O -0.872 -1.205 -1.175", "O -1.940 1.174 -1.977", "H -0.822 1.285 2.871", "H 2.945 0.291 2.158", "H -0.344 -1.583 0.410", "H 0.518 -2.089 1.665", "H 1.223 0.153 -2.888", "H -1.303 -1.795 -1.811", "H -2.653 1.261 -1.327"], "the reactants' complex": ["O -1.071 2.436 -2.477", "Si -1.148 1.285 -1.299", "O -2.526 1.569 -0.455", "O -1.272 -0.138 -2.105", "O 0.144 1.304 -0.341", "Al 0.991 0.447 0.906", "O 2.707 0.643 0.636", "O 0.316 0.884 2.461", "O 0.613 -1.349 0.662", "O -1.821 -1.977 1.313", "O 3.206 -0.207 -1.897", "O 0.985 -1.715 -1.918", "O -2.327 0.580 2.098", "H -1.137 3.363 -2.205", "H -2.538 1.242 0.478", "H -0.480 -0.724 -2.116", "H 3.331 0.274 1.276", "H 0.690 0.503 3.267", "H -0.320 -1.651 0.931", "H 0.762 -1.653 -0.284", "H -2.142 -1.111 1.670", "H -1.885 -2.602 2.051", "H 3.165 0.568 -2.476", "H 3.093 0.149 -0.975", "H 1.828 -1.192 -2.029", "H 1.116 -2.562 -2.369", "H -1.385 0.760 2.372", "H -2.895 0.875 2.825"], "saddle 1": ["O 2.850 3.406 -0.839", "Si 1.718 2.315 -0.385", "O 2.269 1.371 0.821", "O 0.448 3.254 0.011", "O 1.330 1.238 -1.579", "Al 0.131 -1.161 -1.012", "O -1.245 -0.072 -1.097", "O 1.011 -1.629 -2.437", "O 1.041 -0.932 0.493", "O -0.872 -0.454 2.419", "O -0.787 -2.775 -0.709", "O -2.273 -2.530 1.376", "O -1.632 1.733 0.793", "H 3.730 3.083 -1.083", "H 1.870 0.452 0.796", "H -0.366 2.780 0.328", "H -2.081 -0.463 -1.385", "H 1.637 -0.985 -2.791", "H 0.842 1.566 -2.349", "H 1.608 -1.672 0.754", "H -0.111 -0.632 1.814", "H -1.259 0.365 2.042", "H -0.299 -3.614 -0.734", "H -1.385 -2.776 0.123", "H -1.823 -1.773 1.843", "H -2.258 -3.271 2.002", "H -2.520 2.118 0.737", "H -1.572 1.060 0.051"], "the products' complex": ["O 1.375 -2.038 -0.397", "Si 0.258 -1.927 -1.576", "O 0.676 -0.955 -2.818", "O 0.163 -3.452 -2.178", "O -1.174 -1.395 -0.970", "Al -0.350 0.034 2.224", "O -0.612 0.403 3.897", "O 1.291 -0.404 1.730", "O -0.602 1.547 1.175", "O -1.456 -1.191 1.635", "O 1.904 1.820 0.270", "O 0.657 1.672 -2.233", "O -1.881 1.217 -1.062", "H 1.348 -1.420 0.384", "H 0.696 0.026 -2.643", "H -0.323 -3.588 -3.004", "H -0.101 1.113 4.308", "H 1.882 -0.785 2.395", "H 0.261 1.912 0.838", "H -1.195 1.457 0.356", "H -1.321 -1.420 0.025", "H -2.379 -1.176 1.923", "H 1.987 0.986 0.793", "H 2.582 2.428 0.603", "H 1.178 1.762 -1.405", "H -0.274 1.733 -1.936", "H -1.763 0.238 -1.164", "H -2.826 1.403 -1.172"]}, "run_times": ["search by a learned potential (OrbMol-v2) plus a model of solvation (28 atoms): 668 s on 32 vCPUs (AMD EPYC).", "convergence of saddles, with the descents to their ends, by B3LYP-D4 in C-PCM water, in PySCF (28 atoms): 639 s on 8 vCPUs (AMD EPYC).", "relaxation of the lowest candidates by B3LYP-D4 in C-PCM water, in PySCF, 4 runs (16 to 28 atoms): 190 to 576 s each on 8 vCPUs (AMD EPYC).", "search by a learned potential (OrbMol-v2) plus a model of solvation, 5 runs (12 to 28 atoms): 147 to 829 s each on 16 vCPUs (AMD EPYC).", "vibrations by B3LYP-D4 in C-PCM water, in PySCF, 3 runs (28 atoms): 544 to 960 s each on 32 vCPUs (AMD EPYC, Intel Xeon).", "def2-TZVPD single points in PySCF, in four functionals in SMD water, and in ωB97M-V also in C-PCM and a vacuum, 4 runs (28 atoms): 598 to 751 s each on 8 vCPUs (AMD EPYC).", "vibrations by B3LYP-D4 in C-PCM water, in PySCF (16 atoms): 237 s on 16 vCPUs (AMD EPYC).", "relaxation of the lowest candidates by B3LYP-D4 in C-PCM water, in PySCF, 4 runs (3 to 12 atoms): 17 to 145 s each on 4 vCPUs (AMD EPYC).", "vibrations by B3LYP-D4 in C-PCM water, in PySCF, 4 runs (3 to 12 atoms): 7 to 235 s each on 4 vCPUs (AMD EPYC, Intel Xeon).", "search by a learned potential (OrbMol-v2) plus a model of solvation, 3 runs (3 to 10 atoms): 10 to 229 s each on 4 vCPUs (AMD EPYC).", "def2-TZVPD single points in PySCF, in four functionals in SMD water, and in ωB97M-V also in C-PCM and a vacuum, 5 runs (3 to 16 atoms): 18 to 324 s each on 4 vCPUs (AMD EPYC, Intel Xeon)."]}